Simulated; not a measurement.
{"formula": "RaCo(SO4)2", "space_group": "P-1", "property": "band gap", "method": {"name": "HSE06, without phonons or spin–orbit coupling, but for the values that name the coupling", "program": "dft", "known_error": "In our tests on 44 magnetic insulators of 3d metals, HSE06 missed the measured gap, mostly an edge of absorption, by 0.7 eV on average, and was usually too wide."}, "notes": ["Whether the gap is direct is judged in the zone of the magnetic cell, which is twice as large as the crystal's primitive cell and folds its bands.", "Excitations within a partly filled d shell can absorb light far below this gap.", "That is with the moments along c, and is only an estimate, since a magnet's band edges may be other states in the two methods.", "The remaining notes are on the crystal's structure and ground state.", "The crystal's structure is within 0.1 Å of space group C2/m.", "Nearly all the compounds of Ra from which the hull is built are copies of like elements' compounds, so a missing competing phase is likelier than usual.", "r²SCAN+U can choose the wrong magnetic order, or give one to a crystal that really has none.", "With a U, an order of the d orbitals can distort a crystal far more than it really does."], "structure": {"cell": {"a": 4.907, "b": 4.924, "c": 7.971, "alpha": 85.53, "beta": 85.1, "gamma": 64.75}, "sites": [["Ra", "1a", 0, 0, 0], ["Co", "1b", 0, 0, 0.5], ["S", "2i", 0.3732, 0.375, 0.2955], ["O", "2i", 0.2386, 0.708, 0.3073], ["O", "2i", 0.2442, 0.2416, 0.4301], ["O", "2i", 0.2947, 0.7453, 0.6922], ["O", "2i", 0.3199, 0.315, 0.1235]], "relaxed_in": "r²SCAN+U (U = 2.3 eV on Co)", "starting_structure": "a guess, made by putting other elements into a structure that a learned potential had relaxed, and scaling its cell"}, "values": {"band_gap_eV": 4.97, "gap_type": "indirect, but nearly direct", "least_direct_gap_eV": 4.98, "band_gap_with_spin_orbit_eV": 4.96, "sizes_of_the_largest_moments_within_atomic_spheres_μB": {"Co": 2.65}}, "ground_state": {"method": "r²SCAN+U", "program": "dft", "energy_above_hull_meV_per_atom": 20, "band_gap_eV": 3.78, "band_gap_with_spin_orbit_eV": 3.78, "magnetic_order": "antiferromagnetic"}, "notes_on_the_results": {"notes": ["The gap with spin–orbit coupling is HSE06's, less the 0.01 eV that the coupling takes from the gap in r²SCAN+U on this structure.", "The remaining notes are on the crystal's structure and ground state.", "The crystal's relaxation began in space group C2/m with 12 atoms in the primitive cell, and didn't keep that symmetry."]}, "run_times": {"this_property": ["HSE06 single point with band energies (24 atoms, 16 k-points, bands at 4 k-points, spin-polarised): 53 s on 32 vCPUs (Intel Xeon)."]}}